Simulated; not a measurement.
{"formula": "Sr2MgSi2O7", "space_group": "P-42_1m", "property": "vacancy", "of": {"defect": "Mg vacancy", "charge": 0}, "method": {"name": "r²SCAN supercell, relaxed in a fixed cell", "program": "dft", "known_error": "In 25 pure metals the vacancy's energy was 0.3 eV from the measured one on average and up to 1.1 eV off, and five vacancies other than O's in compounds with a gap were 0.2 to 1.1 eV too low; no alloy or metallic compound was checked, and of magnetic compounds only two oxides, whose O vacancies were 0.3 and 0.9 eV too high."}, "notes": ["It is in a supercell of 96 atoms that repeats every 11.3 Å.", "In the compound the chemical potential of Mg is at most its element's, and wherever it is lower, the vacancy costs less by as much.", "Only the neutral defect was calculated, though in a crystal with a gap a charged one may cost less.", "The remaining notes are on the crystal's structure and ground state.", "The gap in r²SCAN is typically 20 to 30% too narrow, by our tests."], "caution": "Some of these results are doubtful; see the notes after them.", "values": {"formation_energy_with_its_atom_put_in_its_element_eV": 10.27, "element_as": "hcp Mg (space group P6_3/mmc)", "change_of_net_moment_muB": 0.0}, "structure": {"cell": {"a": 8.013, "c": 5.163}, "sites": [["Sr", "4e", 0.1653, 0.6653, 0.492], ["Mg", "2a", 0, 0, 0], ["Si", "4e", 0.3613, 0.8613, 0.0561], ["O", "2c", 0, 0.5, 0.8369], ["O", "4e", 0.3601, 0.8601, 0.7454], ["O", "8f", 0.0794, 0.1899, 0.8019]], "relaxed_in": "r²SCAN", "starting_structure": "a measured one from the Crystallography Open Database"}, "ground_state": {"method": "r²SCAN", "program": "dft", "energy_above_hull_meV_per_atom": 0, "magnetic_order": "none"}, "notes_on_the_results": {"notes": ["With no atom moved, it would take 11.29 eV in a run without spin, and perhaps far less with spin.", "Relaxing moves the nearest atoms: 4 O by between 0.31 Å inwards and 0.13 Å outwards. That counts only the distance from the site, and the whole move is up to 0.94 Å. The distances that shorten by 0.4 Å or more, to under 3.6 Å, are 1 O–O from 3.10 to 1.48 Å, 1 O–Sr from 4.18 to 3.57 Å, 1 O–Si from 3.71 to 2.65 Å, 1 O–Si from 3.79 to 2.76 Å, 1 O–O from 3.48 to 2.92 Å, 1 O–O from 3.56 to 3.02 Å and 1 more, which may include new bonds. One further O atom moves by 0.6 Å.", "The crystal's gap in r²SCAN is 5.26 eV, and the vacancy leaves 8.0 electrons in it, about 0.6 eV above the valence band (from 0.4 to 0.8 eV in this cell), and 2.0 empty states in it, about 4.1 eV above the valence band.", "A learned potential (PET-OMat) gave DFT its first guess, and found no other low minimum by pushing the atoms around this vacancy. Two further starting structures for DFT had a new bond between two of the vacancy's anions. One of those gave the lowest form. Also relaxed: the same site from a starting structure with bonded anions, 0.28 eV higher (its largest move is O's 0.22 Å and its highest filled level lies about 0.5 eV above the valence band); the same site from its first guess, 0.33 eV higher (its largest move is O's 0.06 Å and its highest filled level lies about 0.6 eV above the valence band).", "The remaining notes are on the crystal's structure and ground state.", "Learned potentials relaxed some other structures of this formula and put them higher, and DFT didn't calculate them, so one may still be lower."]}, "run_times": {"this_property": ["The learned potential PET-OMat, relaxations of a supercell with a vacancy (95 atoms, 1 defect position): 75 s on 16 vCPUs (Intel Xeon).", "r²SCAN relaxation in a fixed cell, 6 runs (9 k-points): from 40 s (95 atoms, 6 steps) to 3.5 min (95 atoms, spin-polarised, 9 steps) on 16 vCPUs (AMD EPYC), summing to 9.3 min.", "r²SCAN single point, 13 runs (95 atoms): from 17 s (9 k-points) to 79 s (9 k-points, spin-polarised) on 16 vCPUs (AMD EPYC), summing to 12 min.", "r²SCAN single point, 2 runs (24 atoms): 15 s (36 k-points) and 19 s (64 k-points) on 4 vCPUs (AMD EPYC).", "Together these used 6.0 vCPU-hours.", "Its runs, timed or not, include those on the perfect crystal, but not any shared ones behind its element's energy."]}}